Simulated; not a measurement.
{"series": "on α-cristobalite SiO₂(101) with 4.9 single silanols per nm²: SiMeL₃ binds at O–H and loses L as HL", "what_changes": "the ligand L", "about": "These values are gathered from the members' own records, and the series may have further members that aren't given here. A pair of members is compared in the methods that have both. The methods disagree on it if two put it in opposite orders, each by more than any stated margin, and it's otherwise too close to tell if one is within that margin. Signs are counted likewise. A percentage is null where the mean size is within the margin. Agreement between methods doesn't show that they're right.", "quantities": [{"quantity": "the barrier from the lowest earlier minimum on the surface to the saddle, in eV", "methods_and_checks": ["Plane-wave PAW DFT on slabs in VASP 6.6.1, with no zero-point terms. A learned potential proposed the structures, r²SCAN+rVV10 converged them, and any other method is a single point on those. This sort of step missed our check against measurements. Against 4 measured apparent activation energies, of silanes with silica's OH and of water with Al–CH₃, with zero-point terms added, r²SCAN+rVV10 was off by 0.27 eV on average (31% of their mean size), and too low in 2. On the same structures the error was 0.26 eV (30%) in HSE06-D3(BJ), 0.28 eV (33%) in rev-vdW-DF2, 0.48 eV (56%) in RPBE. Of 5 differences over 0.3 eV between those cases, r²SCAN+rVV10 had the right sign in 3, and was off by 0.45 eV (55%) on average. One reference was measured in supercritical CO₂, and one is our slope through two measured rates. No barrier of a metal precursor, or on a nitride, was checked. As a rough test of energies, one molecule's ligand exchanges in r²SCAN+rVV10 released this share of a whole cycle's measured heat, which includes the film's condensation: 72% for Al₂O₃. These checks, and any counts of repeated searches, are from calculations in our DFT code, another code. On our DFT code's structures for 81 cases, VASP's barriers and energies differed from that code's by a mean 0.016 eV in r²SCAN+rVV10 (1.4% of their mean size), by 0.009 eV or less in HSE06-D3(BJ) and RPBE (under 1%), and by 0.031 eV in rev-vdW-DF2 (3%). In the 38 quickest of 64 cases that were repeated whole, r²SCAN+rVV10's values differed by a median 0.013 eV (1%). But three of those searches ended with another path or site, and had values up to fourfold, or 1.5 eV, apart. RPBE has no dispersion term, so can put a state that dispersion binds, as it does a large adsorbed molecule, far too high. The methods' agreement is therefore also counted without it. A value “on a cluster” is a hybrid's on the slab, corrected to the named method on a cluster that is cut from it, and so isn't independent of that hybrid's."], "members": [{"member": "Cl", "r²SCAN+rVV10": 0.83, "CCSD(T) on a cluster": 0.93, "HSE06-D3(BJ)": 0.87, "rev-vdW-DF2": 0.81, "RPBE": 1.15, "ωB97M-V on a cluster": 0.84}, {"member": "H", "r²SCAN+rVV10": 1.61, "CCSD(T) on a cluster": 1.81, "HSE06-D3(BJ)": 1.66, "rev-vdW-DF2": 1.59, "RPBE": 1.66, "ωB97M-V on a cluster": 1.75}, {"member": "NMe₂", "r²SCAN+rVV10": 0.61, "HSE06-D3(BJ)": 0.71, "rev-vdW-DF2": 0.62, "RPBE": 0.94, "ωB97M-V on a cluster": 0.63}], "agreement": {"margin": 0.03, "all methods but CCSD(T) on a cluster and RPBE and ωB97M-V on a cluster": {"on_each_member's_sign": {"agree": 3, "disagree": 0}, "on_each_pair's_order": {"agree": 3, "disagree": 0}}, "all methods": {"on_each_member's_sign": {"agree": 3, "disagree": 0}, "on_each_pair's_order": {"agree": 3, "disagree": 0}}, "HSE06-D3(BJ) against r²SCAN+rVV10": {"on_each_member's_sign": {"agree": 3, "disagree": 0}, "on_each_pair's_order": {"agree": 3, "disagree": 0}, "mean_difference": 0.0633, "mean_absolute_difference_as_percent_of_the_mean_size": 6.2, "mean_absolute_difference_in_changes_between_members_as_percent_of_their_mean_size": 6.0}, "rev-vdW-DF2 against r²SCAN+rVV10": {"on_each_member's_sign": {"agree": 3, "disagree": 0}, "on_each_pair's_order": {"agree": 3, "disagree": 0}, "mean_difference": -0.01, "mean_absolute_difference_as_percent_of_the_mean_size": 1.6, "mean_absolute_difference_in_changes_between_members_as_percent_of_their_mean_size": 3.0}, "RPBE against r²SCAN+rVV10": {"on_each_member's_sign": {"agree": 3, "disagree": 0}, "on_each_pair's_order": {"agree": 3, "disagree": 0}, "mean_difference": 0.233, "mean_absolute_difference_as_percent_of_the_mean_size": 23.0, "mean_absolute_difference_in_changes_between_members_as_percent_of_their_mean_size": 28.0}, "ωB97M-V on a cluster against r²SCAN+rVV10": {"on_each_member's_sign": {"agree": 3, "disagree": 0}, "on_each_pair's_order": {"agree": 3, "disagree": 0}, "mean_difference": 0.0567, "mean_absolute_difference_as_percent_of_the_mean_size": 5.6, "mean_absolute_difference_in_changes_between_members_as_percent_of_their_mean_size": 13.0}, "CCSD(T) on a cluster against r²SCAN+rVV10": {"on_each_member's_sign": {"agree": 2, "disagree": 0}, "on_each_pair's_order": {"agree": 1, "disagree": 0}, "mean_difference": 0.15, "mean_absolute_difference_as_percent_of_the_mean_size": 12.3, "mean_absolute_difference_in_changes_between_members_as_percent_of_their_mean_size": 12.8}}}, {"quantity": "the largest rise on the whole way from the reactants to the products, any desorption included, in eV", "methods_and_checks": ["Plane-wave PAW DFT on slabs in VASP 6.6.1, with no zero-point terms. A learned potential proposed the structures, r²SCAN+rVV10 converged them, and any other method is a single point on those. This sort of step missed our check against measurements. Against 4 measured apparent activation energies, of silanes with silica's OH and of water with Al–CH₃, with zero-point terms added, r²SCAN+rVV10 was off by 0.27 eV on average (31% of their mean size), and too low in 2. On the same structures the error was 0.26 eV (30%) in HSE06-D3(BJ), 0.28 eV (33%) in rev-vdW-DF2, 0.48 eV (56%) in RPBE. Of 5 differences over 0.3 eV between those cases, r²SCAN+rVV10 had the right sign in 3, and was off by 0.45 eV (55%) on average. One reference was measured in supercritical CO₂, and one is our slope through two measured rates. No barrier of a metal precursor, or on a nitride, was checked. As a rough test of energies, one molecule's ligand exchanges in r²SCAN+rVV10 released this share of a whole cycle's measured heat, which includes the film's condensation: 72% for Al₂O₃. These checks, and any counts of repeated searches, are from calculations in our DFT code, another code. On our DFT code's structures for 81 cases, VASP's barriers and energies differed from that code's by a mean 0.016 eV in r²SCAN+rVV10 (1.4% of their mean size), by 0.009 eV or less in HSE06-D3(BJ) and RPBE (under 1%), and by 0.031 eV in rev-vdW-DF2 (3%). In the 38 quickest of 64 cases that were repeated whole, r²SCAN+rVV10's values differed by a median 0.013 eV (1%). But three of those searches ended with another path or site, and had values up to fourfold, or 1.5 eV, apart. RPBE has no dispersion term, so can put a state that dispersion binds, as it does a large adsorbed molecule, far too high. The methods' agreement is therefore also counted without it. A value “on a cluster” is a hybrid's on the slab, corrected to the named method on a cluster that is cut from it, and so isn't independent of that hybrid's."], "members": [{"member": "Cl", "r²SCAN+rVV10": 0.83, "CCSD(T) on a cluster": 0.93, "HSE06-D3(BJ)": 0.87, "rev-vdW-DF2": 0.81, "RPBE": 1.31, "ωB97M-V on a cluster": 0.84}, {"member": "H", "r²SCAN+rVV10": 1.61, "CCSD(T) on a cluster": 1.81, "HSE06-D3(BJ)": 1.66, "rev-vdW-DF2": 1.59, "RPBE": 1.78, "ωB97M-V on a cluster": 1.75}, {"member": "NMe₂", "r²SCAN+rVV10": 0.61, "HSE06-D3(BJ)": 0.71, "rev-vdW-DF2": 0.62, "RPBE": 1.08, "ωB97M-V on a cluster": 0.63}], "agreement": {"margin": 0.03, "all methods but CCSD(T) on a cluster and RPBE and ωB97M-V on a cluster": {"on_each_member's_sign": {"agree": 3, "disagree": 0}, "on_each_pair's_order": {"agree": 3, "disagree": 0}}, "all methods": {"on_each_member's_sign": {"agree": 3, "disagree": 0}, "on_each_pair's_order": {"agree": 3, "disagree": 0}}, "HSE06-D3(BJ) against r²SCAN+rVV10": {"on_each_member's_sign": {"agree": 3, "disagree": 0}, "on_each_pair's_order": {"agree": 3, "disagree": 0}, "mean_difference": 0.0633, "mean_absolute_difference_as_percent_of_the_mean_size": 6.2, "mean_absolute_difference_in_changes_between_members_as_percent_of_their_mean_size": 6.0}, "rev-vdW-DF2 against r²SCAN+rVV10": {"on_each_member's_sign": {"agree": 3, "disagree": 0}, "on_each_pair's_order": {"agree": 3, "disagree": 0}, "mean_difference": -0.01, "mean_absolute_difference_as_percent_of_the_mean_size": 1.6, "mean_absolute_difference_in_changes_between_members_as_percent_of_their_mean_size": 3.0}, "RPBE against r²SCAN+rVV10": {"on_each_member's_sign": {"agree": 3, "disagree": 0}, "on_each_pair's_order": {"agree": 3, "disagree": 0}, "mean_difference": 0.373, "mean_absolute_difference_as_percent_of_the_mean_size": 36.7, "mean_absolute_difference_in_changes_between_members_as_percent_of_their_mean_size": 31.0}, "ωB97M-V on a cluster against r²SCAN+rVV10": {"on_each_member's_sign": {"agree": 3, "disagree": 0}, "on_each_pair's_order": {"agree": 3, "disagree": 0}, "mean_difference": 0.0567, "mean_absolute_difference_as_percent_of_the_mean_size": 5.6, "mean_absolute_difference_in_changes_between_members_as_percent_of_their_mean_size": 13.0}, "CCSD(T) on a cluster against r²SCAN+rVV10": {"on_each_member's_sign": {"agree": 2, "disagree": 0}, "on_each_pair's_order": {"agree": 1, "disagree": 0}, "mean_difference": 0.15, "mean_absolute_difference_as_percent_of_the_mean_size": 12.3, "mean_absolute_difference_in_changes_between_members_as_percent_of_their_mean_size": 12.8}}}, {"quantity": "the saddle's energy from the gas, in eV", "methods_and_checks": ["Plane-wave PAW DFT on slabs in VASP 6.6.1, with no zero-point terms. A learned potential proposed the structures, r²SCAN+rVV10 converged them, and any other method is a single point on those. This sort of step missed our check against measurements. Against 4 measured apparent activation energies, of silanes with silica's OH and of water with Al–CH₃, with zero-point terms added, r²SCAN+rVV10 was off by 0.27 eV on average (31% of their mean size), and too low in 2. On the same structures the error was 0.26 eV (30%) in HSE06-D3(BJ), 0.28 eV (33%) in rev-vdW-DF2, 0.48 eV (56%) in RPBE. Of 5 differences over 0.3 eV between those cases, r²SCAN+rVV10 had the right sign in 3, and was off by 0.45 eV (55%) on average. One reference was measured in supercritical CO₂, and one is our slope through two measured rates. No barrier of a metal precursor, or on a nitride, was checked. As a rough test of energies, one molecule's ligand exchanges in r²SCAN+rVV10 released this share of a whole cycle's measured heat, which includes the film's condensation: 72% for Al₂O₃. These checks, and any counts of repeated searches, are from calculations in our DFT code, another code. On our DFT code's structures for 81 cases, VASP's barriers and energies differed from that code's by a mean 0.016 eV in r²SCAN+rVV10 (1.4% of their mean size), by 0.009 eV or less in HSE06-D3(BJ) and RPBE (under 1%), and by 0.031 eV in rev-vdW-DF2 (3%). In the 38 quickest of 64 cases that were repeated whole, r²SCAN+rVV10's values differed by a median 0.013 eV (1%). But three of those searches ended with another path or site, and had values up to fourfold, or 1.5 eV, apart. RPBE has no dispersion term, so can put a state that dispersion binds, as it does a large adsorbed molecule, far too high. The methods' agreement is therefore also counted without it. A value “on a cluster” is a hybrid's on the slab, corrected to the named method on a cluster that is cut from it, and so isn't independent of that hybrid's."], "members": [{"member": "Cl", "r²SCAN+rVV10": 0.33, "CCSD(T) on a cluster": 0.36, "HSE06-D3(BJ)": 0.28, "rev-vdW-DF2": 0.36, "RPBE": 1.31, "ωB97M-V on a cluster": 0.27}, {"member": "H", "r²SCAN+rVV10": 1.29, "CCSD(T) on a cluster": 1.46, "HSE06-D3(BJ)": 1.29, "rev-vdW-DF2": 1.29, "RPBE": 1.78, "ωB97M-V on a cluster": 1.39}, {"member": "NMe₂", "r²SCAN+rVV10": -0.46, "HSE06-D3(BJ)": -0.35, "rev-vdW-DF2": -0.37, "RPBE": 1.08, "ωB97M-V on a cluster": -0.44}], "agreement": {"margin": 0.03, "all methods but CCSD(T) on a cluster and RPBE and ωB97M-V on a cluster": {"on_each_member's_sign": {"agree": 3, "disagree": 0}, "on_each_pair's_order": {"agree": 3, "disagree": 0}}, "all methods": {"on_each_member's_sign": {"agree": 2, "disagree": 1}, "on_each_pair's_order": {"agree": 3, "disagree": 0}}, "HSE06-D3(BJ) against r²SCAN+rVV10": {"on_each_member's_sign": {"agree": 3, "disagree": 0}, "on_each_pair's_order": {"agree": 3, "disagree": 0}, "mean_difference": 0.02, "mean_absolute_difference_as_percent_of_the_mean_size": 7.7, "mean_absolute_difference_in_changes_between_members_as_percent_of_their_mean_size": 9.1}, "rev-vdW-DF2 against r²SCAN+rVV10": {"on_each_member's_sign": {"agree": 3, "disagree": 0}, "on_each_pair's_order": {"agree": 3, "disagree": 0}, "mean_difference": 0.04, "mean_absolute_difference_as_percent_of_the_mean_size": 5.8, "mean_absolute_difference_in_changes_between_members_as_percent_of_their_mean_size": 5.1}, "RPBE against r²SCAN+rVV10": {"on_each_member's_sign": {"agree": 2, "disagree": 1}, "on_each_pair's_order": {"agree": 3, "disagree": 0}, "mean_difference": 1.0, "mean_absolute_difference_as_percent_of_the_mean_size": 144.7, "mean_absolute_difference_in_changes_between_members_as_percent_of_their_mean_size": 60.0}, "ωB97M-V on a cluster against r²SCAN+rVV10": {"on_each_member's_sign": {"agree": 3, "disagree": 0}, "on_each_pair's_order": {"agree": 3, "disagree": 0}, "mean_difference": 0.02, "mean_absolute_difference_as_percent_of_the_mean_size": 8.7, "mean_absolute_difference_in_changes_between_members_as_percent_of_their_mean_size": 9.1}, "CCSD(T) on a cluster against r²SCAN+rVV10": {"on_each_member's_sign": {"agree": 2, "disagree": 0}, "on_each_pair's_order": {"agree": 1, "disagree": 0}, "mean_difference": 0.1, "mean_absolute_difference_as_percent_of_the_mean_size": 12.3, "mean_absolute_difference_in_changes_between_members_as_percent_of_their_mean_size": 14.6}}}, {"quantity": "the adsorption energy, in eV", "methods_and_checks": ["Plane-wave PAW DFT on slabs in VASP 6.6.1, with no zero-point terms. A learned potential proposed the structures, r²SCAN+rVV10 converged them, and any other method is a single point on those. This sort of step missed our check against measurements. Against 4 measured apparent activation energies, of silanes with silica's OH and of water with Al–CH₃, with zero-point terms added, r²SCAN+rVV10 was off by 0.27 eV on average (31% of their mean size), and too low in 2. On the same structures the error was 0.26 eV (30%) in HSE06-D3(BJ), 0.28 eV (33%) in rev-vdW-DF2, 0.48 eV (56%) in RPBE. Of 5 differences over 0.3 eV between those cases, r²SCAN+rVV10 had the right sign in 3, and was off by 0.45 eV (55%) on average. One reference was measured in supercritical CO₂, and one is our slope through two measured rates. No barrier of a metal precursor, or on a nitride, was checked. As a rough test of energies, one molecule's ligand exchanges in r²SCAN+rVV10 released this share of a whole cycle's measured heat, which includes the film's condensation: 72% for Al₂O₃. These checks, and any counts of repeated searches, are from calculations in our DFT code, another code. On our DFT code's structures for 81 cases, VASP's barriers and energies differed from that code's by a mean 0.016 eV in r²SCAN+rVV10 (1.4% of their mean size), by 0.009 eV or less in HSE06-D3(BJ) and RPBE (under 1%), and by 0.031 eV in rev-vdW-DF2 (3%). In the 38 quickest of 64 cases that were repeated whole, r²SCAN+rVV10's values differed by a median 0.013 eV (1%). But three of those searches ended with another path or site, and had values up to fourfold, or 1.5 eV, apart. RPBE has no dispersion term, so can put a state that dispersion binds, as it does a large adsorbed molecule, far too high. The methods' agreement is therefore also counted without it. A value “on a cluster” is a hybrid's on the slab, corrected to the named method on a cluster that is cut from it, and so isn't independent of that hybrid's."], "members": [{"member": "Cl", "r²SCAN+rVV10": -0.5, "CCSD(T) on a cluster": -0.57, "HSE06-D3(BJ)": -0.59, "rev-vdW-DF2": -0.45, "RPBE": 0.15, "ωB97M-V on a cluster": -0.58}, {"member": "H", "r²SCAN+rVV10": -0.32, "CCSD(T) on a cluster": -0.35, "HSE06-D3(BJ)": -0.37, "rev-vdW-DF2": -0.3, "RPBE": 0.11, "ωB97M-V on a cluster": -0.36}, {"member": "NMe₂", "r²SCAN+rVV10": -1.07, "HSE06-D3(BJ)": -1.06, "rev-vdW-DF2": -0.99, "RPBE": 0.14, "ωB97M-V on a cluster": -1.07}], "agreement": {"margin": 0.03, "all methods but CCSD(T) on a cluster and RPBE and ωB97M-V on a cluster": {"on_each_member's_sign": {"agree": 3, "disagree": 0}, "on_each_pair's_order": {"agree": 3, "disagree": 0}}, "all methods": {"on_each_member's_sign": {"agree": 0, "disagree": 3}, "on_each_pair's_order": {"agree": 0, "disagree": 1, "too_close_to_tell": 2}}, "HSE06-D3(BJ) against r²SCAN+rVV10": {"on_each_member's_sign": {"agree": 3, "disagree": 0}, "on_each_pair's_order": {"agree": 3, "disagree": 0}, "mean_difference": -0.0433, "mean_absolute_difference_as_percent_of_the_mean_size": 7.9, "mean_absolute_difference_in_changes_between_members_as_percent_of_their_mean_size": 13.3}, "rev-vdW-DF2 against r²SCAN+rVV10": {"on_each_member's_sign": {"agree": 3, "disagree": 0}, "on_each_pair's_order": {"agree": 3, "disagree": 0}, "mean_difference": 0.05, "mean_absolute_difference_as_percent_of_the_mean_size": 7.9, "mean_absolute_difference_in_changes_between_members_as_percent_of_their_mean_size": 8.0}, "RPBE against r²SCAN+rVV10": {"on_each_member's_sign": {"agree": 0, "disagree": 3}, "on_each_pair's_order": {"agree": 0, "disagree": 1, "too_close_to_tell": 2}, "mean_difference": 0.763, "mean_absolute_difference_as_percent_of_the_mean_size": 121.2, "mean_absolute_difference_in_changes_between_members_as_percent_of_their_mean_size": 104.0}, "ωB97M-V on a cluster against r²SCAN+rVV10": {"on_each_member's_sign": {"agree": 3, "disagree": 0}, "on_each_pair's_order": {"agree": 3, "disagree": 0}, "mean_difference": -0.04, "mean_absolute_difference_as_percent_of_the_mean_size": 6.3, "mean_absolute_difference_in_changes_between_members_as_percent_of_their_mean_size": 10.7}, "CCSD(T) on a cluster against r²SCAN+rVV10": {"on_each_member's_sign": {"agree": 2, "disagree": 0}, "on_each_pair's_order": {"agree": 1, "disagree": 0}, "mean_difference": -0.05, "mean_absolute_difference_as_percent_of_the_mean_size": 12.2, "mean_absolute_difference_in_changes_between_members_as_percent_of_their_mean_size": 22.2}}}, {"quantity": "the reaction energy, in eV", "methods_and_checks": ["Plane-wave PAW DFT on slabs in VASP 6.6.1, with no zero-point terms. A learned potential proposed the structures, r²SCAN+rVV10 converged them, and any other method is a single point on those. This sort of step missed our check against measurements. Against 4 measured apparent activation energies, of silanes with silica's OH and of water with Al–CH₃, with zero-point terms added, r²SCAN+rVV10 was off by 0.27 eV on average (31% of their mean size), and too low in 2. On the same structures the error was 0.26 eV (30%) in HSE06-D3(BJ), 0.28 eV (33%) in rev-vdW-DF2, 0.48 eV (56%) in RPBE. Of 5 differences over 0.3 eV between those cases, r²SCAN+rVV10 had the right sign in 3, and was off by 0.45 eV (55%) on average. One reference was measured in supercritical CO₂, and one is our slope through two measured rates. No barrier of a metal precursor, or on a nitride, was checked. As a rough test of energies, one molecule's ligand exchanges in r²SCAN+rVV10 released this share of a whole cycle's measured heat, which includes the film's condensation: 72% for Al₂O₃. These checks, and any counts of repeated searches, are from calculations in our DFT code, another code. On our DFT code's structures for 81 cases, VASP's barriers and energies differed from that code's by a mean 0.016 eV in r²SCAN+rVV10 (1.4% of their mean size), by 0.009 eV or less in HSE06-D3(BJ) and RPBE (under 1%), and by 0.031 eV in rev-vdW-DF2 (3%). In the 38 quickest of 64 cases that were repeated whole, r²SCAN+rVV10's values differed by a median 0.013 eV (1%). But three of those searches ended with another path or site, and had values up to fourfold, or 1.5 eV, apart. RPBE has no dispersion term, so can put a state that dispersion binds, as it does a large adsorbed molecule, far too high. The methods' agreement is therefore also counted without it. A value “on a cluster” is a hybrid's on the slab, corrected to the named method on a cluster that is cut from it, and so isn't independent of that hybrid's."], "members": [{"member": "Cl", "r²SCAN+rVV10": -0.53, "HSE06-D3(BJ)": -0.64, "rev-vdW-DF2": -0.47, "RPBE": -0.07}, {"member": "H", "r²SCAN+rVV10": -1.09, "HSE06-D3(BJ)": -1.07, "rev-vdW-DF2": -1.06, "RPBE": -0.67}, {"member": "NMe₂", "r²SCAN+rVV10": -1.38, "HSE06-D3(BJ)": -1.41, "rev-vdW-DF2": -1.28, "RPBE": -0.75}], "agreement": {"margin": 0.03, "all methods but RPBE": {"on_each_member's_sign": {"agree": 3, "disagree": 0}, "on_each_pair's_order": {"agree": 3, "disagree": 0}}, "all methods": {"on_each_member's_sign": {"agree": 3, "disagree": 0}, "on_each_pair's_order": {"agree": 3, "disagree": 0}}, "HSE06-D3(BJ) against r²SCAN+rVV10": {"on_each_member's_sign": {"agree": 3, "disagree": 0}, "on_each_pair's_order": {"agree": 3, "disagree": 0}, "mean_difference": -0.04, "mean_absolute_difference_as_percent_of_the_mean_size": 5.3, "mean_absolute_difference_in_changes_between_members_as_percent_of_their_mean_size": 15.3}, "rev-vdW-DF2 against r²SCAN+rVV10": {"on_each_member's_sign": {"agree": 3, "disagree": 0}, "on_each_pair's_order": {"agree": 3, "disagree": 0}, "mean_difference": 0.0633, "mean_absolute_difference_as_percent_of_the_mean_size": 6.3, "mean_absolute_difference_in_changes_between_members_as_percent_of_their_mean_size": 8.2}, "RPBE against r²SCAN+rVV10": {"on_each_member's_sign": {"agree": 3, "disagree": 0}, "on_each_pair's_order": {"agree": 3, "disagree": 0}, "mean_difference": 0.503, "mean_absolute_difference_as_percent_of_the_mean_size": 50.3, "mean_absolute_difference_in_changes_between_members_as_percent_of_their_mean_size": 24.7}}}]}